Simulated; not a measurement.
{"formula": "C10H12AgF4N2NbO3", "space_group": "Cmme", "property": "spin–orbit splittings at the band edges", "method": {"name": "r²SCAN with spin–orbit coupling", "program": "dft", "known_error": "In our tests on 11 semiconductors with no atom heavier than tellurium, r²SCAN's split-off energies were typically 5% under the measured ones (in Carrier and Wei, arXiv:cond-mat/0403409), while its gaps are usually too narrow, and its spin splittings have had only one test against measurement (Sakano et al., arXiv:1205.3005)."}, "notes": ["The bands, and so the gap, were made self-consistent with spin–orbit coupling, with no atom moved.", "The crystal has an inversion, which with time reversal keeps every level twofold, so no band's spins are split.", "Coordinates of k are in the reciprocal axes of the conventional cell.", "The remaining notes are on the crystal's structure and ground state.", "r²SCAN+rVV10 puts Cu's and Ag's filled d levels too high, so such a compound's gap is typically 0.6 to 1.1 eV too narrow, and can close."], "values": {"r²SCAN_gap_without_the_coupling_eV": 2.17, "r²SCAN_gap_with_the_coupling_eV": 2.14, "valence_top_at": "zone-boundary point k = (0, 0, 0.5)", "conduction_bottom_at": "zone-boundary point k = (0, 1, 0)", "valence_spin_splitting_meV": 0, "valence_spin_splitting_coefficient_α_eV_Å": 0, "conduction_spin_splitting_meV": 0, "conduction_spin_splitting_coefficient_α_eV_Å": 0}, "structure": {"cell": {"a": 15.96, "b": 22.544, "c": 3.871}, "sites": [["Ag", "4e", 0.25, 0.25, 0], ["Nb", "4g", 0, 0.25, 0.4401], ["C", "8j", 0.25, 0.0326, 0], ["C", "16o", 0.1827, 0.0643, 0.8635], ["C", "16o", 0.1851, 0.1256, 0.8675], ["O", "4g", 0, 0.25, 0.9784], ["O", "8m", 0, 0.0512, 0.2183], ["N", "8j", 0.25, 0.1559, 0], ["H", "8m", 0, 0.049, 0.9697], ["H", "8m", 0, 0.0932, 0.2718], ["H", "16o", 0.1298, 0.0414, 0.7488], ["H", "16o", 0.1344, 0.1517, 0.7604], ["F", "8m", 0, 0.1642, 0.4915], ["F", "8n", 0.1201, 0.25, 0.495]], "relaxed_in": "r²SCAN+rVV10", "starting_structure": "a measured one from the Crystallography Open Database"}, "ground_state": {"method": "r²SCAN+rVV10", "program": "dft", "energy_above_hull_meV_per_atom": 194, "magnetic_order": "none"}, "notes_on_the_results": {"notes": ["Without the coupling, neither edge is a threefold level that lies clear of the other bands, so no split-off energy is given.", "The remaining notes are on the crystal's structure and ground state.", "The crystal's relaxation began in space group C2/m with 66 atoms in the primitive cell, and ended within 0.03 Å of the higher symmetry of space group Cmme."]}, "run_times": {"this_property": ["r²SCAN single point, 2 runs (66 atoms): 14 s (18 k-points) and 19 s (64 k-points) on 16 vCPUs (AMD EPYC).", "r²SCAN single point with band energies, 2 runs (66 atoms, 18 k-points): 14 s (bands at 10 k-points) and 27 s (bands at 47 k-points) on 16 vCPUs (AMD EPYC).", "r²SCAN+SOC single point with band energies (66 atoms, 18 k-points, with a search for the band edges over many further k-points): 37 s on 16 vCPUs (AMD EPYC).", "Together these used 30 vCPU-minutes."]}}